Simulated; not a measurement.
{"formula": "Nb2CoIrSn2", "space_group": "Pm", "property": "spin–orbit splittings at the band edges", "method": {"name": "r²SCAN with spin–orbit coupling", "program": "dft", "known_error": "In our tests on 11 semiconductors with no atom heavier than tellurium, r²SCAN's split-off energies were typically 5% under the measured ones (in Carrier and Wei, arXiv:cond-mat/0403409), while its gaps are usually too narrow, and its spin splittings have had only one test against measurement (Sakano et al., arXiv:1205.3005)."}, "notes": ["The bands, and so the gap, were made self-consistent with spin–orbit coupling, with no atom moved.", "Coordinates of k are in the reciprocal axes of the conventional cell.", "The remaining notes are on the crystal's structure and ground state.", "r²SCAN puts the magnetic metals Cr, Fe and Co too low in energy beside many of their compounds, so one that has been made can seem unstable, most of all where that element is among its competing phases.", "In an intermetallic compound, boride, carbide or silicide of a transition metal, the gap in r²SCAN can be too wide as well as too narrow."], "values": {"r²SCAN_gap_without_the_coupling_eV": 0.96, "r²SCAN_gap_with_the_coupling_eV": 0.89, "valence_top_at": "Γ", "conduction_bottom_at": "zone-boundary point k = (0.5, 0.5, −0.5)", "valence_spin_splitting_meV": 0, "valence_spin_splitting_coefficient_α_eV_Å": "under 0.05", "conduction_spin_splitting_meV": 0, "conduction_spin_splitting_coefficient_α_eV_Å": 0.06}, "structure": {"cell": {"a": 7.45, "b": 4.292, "c": 14.236, "beta": 99.85}, "sites": [["Nb", "1a", 0, 0, 0], ["Nb", "1a", 0.2431, 0, 0.7512], ["Nb", "1a", 0.4915, 0, 0.5023], ["Nb", "1a", 0.7454, 0, 0.2426], ["Nb", "1b", 0.0027, 0.5, 0.503], ["Nb", "1b", 0.2442, 0.5, 0.243], ["Nb", "1b", 0.499, 0.5, 0.0032], ["Nb", "1b", 0.7554, 0.5, 0.7545], ["Co", "1a", 0.1848, 0, 0.5648], ["Co", "1a", 0.6858, 0, 0.0622], ["Co", "1a", 0.939, 0, 0.8156], ["Co", "1b", 0.1853, 0.5, 0.0608], ["Ir", "1a", 0.4317, 0, 0.3089], ["Ir", "1b", 0.4359, 0.5, 0.815], ["Ir", "1b", 0.6857, 0.5, 0.5658], ["Ir", "1b", 0.9347, 0.5, 0.3092], ["Sn", "1a", 0.1228, 0, 0.3807], ["Sn", "1a", 0.3697, 0, 0.1172], ["Sn", "1a", 0.6352, 0, 0.8799], ["Sn", "1a", 0.8835, 0, 0.6308], ["Sn", "1b", 0.1163, 0.5, 0.8782], ["Sn", "1b", 0.3624, 0.5, 0.6245], ["Sn", "1b", 0.6225, 0.5, 0.3754], ["Sn", "1b", 0.8713, 0.5, 0.1167]], "relaxed_in": "r²SCAN", "starting_structure": "a calculated one from the Open Quantum Materials Database"}, "ground_state": {"method": "r²SCAN", "program": "dft", "energy_above_hull_meV_per_atom": 20, "magnetic_order": "none"}, "notes_on_the_results": {"notes": ["Without the coupling, the valence edge at Γ has three levels within 48 meV. With it, the second pair of levels there lies 84 meV lower than the first, and the third 125 meV lower. The closest fit to one threefold level has a split-off energy of 99 meV, with the reverse of the coupling's sign in p orbitals. That doesn't count as a value, since without the coupling another level lies only 34 meV beyond them, and may be among those pairs.", "Without the coupling, the conduction edge isn't a threefold level that lies clear of the other bands, so it gets no split-off energy.", "Spins at the valence edge: the band's two branches lie within 1 meV of each other. Near Γ they have no splitting that is linear in k, or one with a coefficient under 0.05 eV Å. The fit gives about 0.034, which is too small to be resolved here.", "Spins at the conduction edge: the band's two branches lie within 1 meV of each other. Near the zone-boundary point k = (0.5, 0.5, −0.5) they part by 2αk, with a linear coefficient α of 0.06 eV Å along [0 1 0], under 0.05 along [1 0 −1], and next to nothing at right angles to both. The spins circle round the point at right angles to k, in Rashba's pattern. Their component along any one axis makes up at most 52% of their squared length, with each direction of k weighted by its splitting squared. Rashba's pattern makes up 99% of the spins' squared length, with the same weights."]}, "run_times": {"this_property": ["r²SCAN+SOC single point with band energies (24 atoms, 40 k-points, with a search for the band edges over many further k-points): 5.2 min on 16 vCPUs (AMD EPYC)."]}}